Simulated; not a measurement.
{"formula": "NiCu2", "space_group": "C2/m", "property": "electric field gradients and quadrupole couplings", "method": {"name": "r²SCAN", "program": "our DFT code", "known_error": "In our tests on 74 crystals, none a known magnet or with a U, 83 quadrupole couplings lay typically 10% from the measured ones, but small ones can be far off, and in four salts with nearly degenerate d orbitals Fe's Mössbauer splittings were mostly 1.6 to 3 times too large."}, "notes": ["The gradients are for atoms at rest. Vzz is the tensor's principal value of largest size. A coupling is the size of eQVzz/h, for the isotope's tabulated quadrupole moment Q (Stone, IAEA, INDC(NDS)-0833, 2021). A site's number counts its element's sites in the structure's order.", "The gradient at Ni is less sure than the known error says. In our repeats of gradients over 0.3 × 10²¹ V/m² that passed our other checks, our DFT code's and VASP's sizes differed by over a quarter at 17 of 48 sites of Ni and 12 of 44 of Ir, against 4% of all others.", "The gradients are those of the magnetic state, whose order, uneven filling of the orbitals or slight distortion can give a site a gradient or an asymmetry that the structure's symmetry forbids. Where it makes a site's atoms differ, the largest is given. An NQR line leaves out the hyperfine field of that order, which would split it."], "caution": "Some of these results are doubtful; see the notes after them.", "structure": {"cell": {"a": 9.31, "b": 2.491, "c": 5.947, "beta": 105.58}, "sites": [["Ni", "4i", 0.1965, 0, 0.1337], ["Cu", "4i", 0.1403, 0, 0.5291], ["Cu", "4i", 0.474, 0, 0.1933]], "relaxed_in": "r²SCAN", "starting_structure": "a calculated one from the Alexandria database"}, "values": {"sites": {"Ni": {"Vzz_1e21_V_per_m2": -3.2, "asymmetry": 0.11, "isotope": "61Ni", "quadrupole_coupling_size_MHz": 12.5, "highest_NQR_line_MHz": 6.28}, "Cu1": {"Vzz_1e21_V_per_m2": -0.49, "asymmetry": 0.11, "Vzz_axis": "at 85° to its shortest bond (to Cu)", "isotope": "63Cu", "quadrupole_coupling_size_MHz": 2.58, "highest_NQR_line_MHz": 1.29}, "Cu2": {"Vzz_1e21_V_per_m2": -0.86, "asymmetry": 0.04, "Vzz_axis": "towards a neighbouring Ni", "isotope": "63Cu", "quadrupole_coupling_size_MHz": 4.57, "highest_NQR_line_MHz": 2.28}}}, "ground_state": {"method": "r²SCAN", "program": "our DFT code", "energy_above_hull_meV_per_atom": 43, "magnetic_order": "antiferromagnetic", "kind_of_order_is_decided_in_this_method": false}, "notes_on_the_results": {"notes": ["By Löwdin's projections, Cu1's d orbitals hold 9.79 electrons, and dxy + dx²−y² − (dxz + dyz)/2 − dz² is +0.01, with z along the axis of Vzz; Cu2's d orbitals hold 9.78 electrons, and dxy + dx²−y² − (dxz + dyz)/2 − dz² is +0.01, with z along the axis of Vzz. These counts move charge from anions to cations, so they compare only between sites with like neighbours, and to about 0.03 electron. A positive imbalance makes Vzz more positive, but uneven p orbitals, which aren't counted, often outweigh it.", "At Ni, a coarser mesh of k-points may change the gradient by up to a quarter, or by 0.04 × 10²¹ V/m² where it is small.", "The remaining notes are on the crystal's structure and ground state.", "Another structure of this formula, one from Alexandria in space group P-3m1, lies 22 meV per atom below the crystal.", "The magnetic order is undecided, since the lowest states are too close to rank with confidence. DFT often gives a metal weak moments that the real one lacks, so this one's may not be real."]}, "run_times": {"this_property": ["Our DFT code, r²SCAN single point with electric field gradients, 2 runs (12 atoms, spin-polarised): 57 s (800 k-points) and 98 s (1,600 k-points) on 16 vCPUs (AMD EPYC).", "Our DFT code, r²SCAN single point (12 atoms, 800 k-points, spin-polarised): 93 s on 16 vCPUs (AMD EPYC).", "Together these used 66 vCPU-minutes."]}}